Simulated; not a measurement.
{"formula": "ZnIn2Te2S2", "space_group": "P1", "property": "Seebeck coefficient against doping and temperature", "of": {"carriers": "electrons"}, "method": {"name": "Boltzmann equation at a constant relaxation time, on r²SCAN's bands with spin–orbit coupling and without rVV10", "program": "The DFT code and BoltzTraP2 26.3.1", "known_error": "In our only tests with gaps over 1 eV in r²SCAN, on three oxides and TiCoSb, whose gaps reach 2.2 eV, it fell short of all 14 measured coefficients, typically by a third."}, "notes": ["BoltzTraP2 interpolated the bands from 501 k-points that symmetry leaves distinct, and misses further points near the edges by about 2 meV.", "Each mass is that of one parabolic band with as many electrons and the same conductivity or Seebeck coefficient.", "The values without an axis are for grains of all orientations side by side. In so low a symmetry the axes are the conductivity's principal ones, which are found anew at each doping and temperature.", "While one sign of carrier conducts, the coefficient depends on how the relaxation time changes with energy, and not on its length. The second set of values has scattering in proportion to the density of states, which in doped crystals missed measurements by more, nearly always falling short, and sometimes had the wrong sign.", "Doping only moves the Fermi level in the static crystal's bands, which is crude at 10²¹ per cm³. Phonon drag and polarons are left out, and whether the crystal can be so doped or so heated isn't calculated.", "The remaining notes are on the crystal's structure and ground state.", "The gap in r²SCAN+rVV10 is typically 20 to 30% too narrow, by our tests."], "caution": "Some of these results are doubtful; see the notes after them.", "structure": {"cell": {"a": 5.654, "b": 5.936, "c": 7.127, "alpha": 67.29, "beta": 66.62, "gamma": 89.88}, "sites": [["Zn", "1a", 0, 0, 0], ["In", "1a", 0.2737, 0.7733, 0.5093], ["In", "1a", 0.4928, 0.5381, 0.0169], ["Te", "1a", 0.063, 0.1518, 0.2833], ["Te", "1a", 0.8631, 0.3711, 0.7302], ["S", "1a", 0.3731, 0.9038, 0.7688], ["S", "1a", 0.6528, 0.6617, 0.2485]], "relaxed_in": "r²SCAN+rVV10", "starting_structure": "a calculated one from the Open Quantum Materials Database"}, "values": {"net_doping_per_cm3": [1e+18, 1e+19, 1e+20, 1e+21], "seebeck_coefficient_microvolt_per_K": {"300 K": [-277, -106, -45, null], "600 K": [-369, -185, -93, null], "900 K": [-447, -260, -142, null]}, "seebeck_coefficient_with_scattering_by_density_of_states_microvolt_per_K": {"300 K": [-233, -67, 23, null], "600 K": [-309, -124, 10, null], "900 K": [-362, -170, -16, null]}, "seebeck_coefficient_by_axis_microvolt_per_K": {"best conducting": {"300 K": [-276, -106, -46, null], "600 K": [-369, -185, -96, null], "900 K": [-449, -263, -149, null]}, "second": {"300 K": [-276, -106, -44, null], "600 K": [-369, -186, -92, null], "900 K": [-447, -261, -142, null]}, "third": {"300 K": [-278, -107, -43, null], "600 K": [-369, -185, -87, null], "900 K": [-443, -256, -132, null]}}, "conductivity_over_relaxation_time_1e18_per_ohm_m_s": {"300 K": [0.15, 1.4, 9.7, null], "600 K": [0.14, 1.3, 9.3, null], "900 K": [0.12, 1.1, 8.4, null]}, "conductivity_over_relaxation_time_by_axis_1e18_per_ohm_m_s": {"best conducting": {"300 K": [0.19, 1.8, 12, null], "600 K": [0.17, 1.7, 12, null], "900 K": [0.15, 1.4, 11, null]}, "second": {"300 K": [0.14, 1.4, 9.5, null], "600 K": [0.13, 1.3, 9.1, null], "900 K": [0.11, 1.1, 8.2, null]}, "third": {"300 K": [0.11, 1.1, 7.3, null], "600 K": [0.1, 0.97, 6.9, null], "900 K": [0.087, 0.83, 6.1, null]}}, "undoped_seebeck_coefficient_microvolt_per_K": {"900 K": -414}, "undoped_seebeck_coefficient_with_scattering_by_density_of_states_microvolt_per_K": {"900 K": -730}, "undoped_seebeck_coefficient_by_axis_microvolt_per_K": {"best conducting": {"900 K": -198}, "second": {"900 K": -605}, "third": {"900 K": -665}}, "undoped_conductivity_over_relaxation_time_1e18_per_ohm_m_s": {"900 K": 0.0012}, "undoped_conductivity_over_relaxation_time_by_axis_1e18_per_ohm_m_s": {"best conducting": {"900 K": 0.0018}, "second": {"900 K": 0.001}, "third": {"900 K": 0.00078}}, "undoped_carriers_of_each_sign_per_cm3": {"900 K": 7900000000000000.0}, "fermi_level_above_the_conduction_band_bottom_eV": {"300 K": [-0.02, 0.08, 0.33, null], "600 K": [-0.09, 0.05, 0.3, null], "900 K": [-0.2, -0.01, 0.25, null]}, "conductivity_mass_in_electron_masses": {"300 K": [0.19, 0.2, 0.29, null], "600 K": [0.21, 0.22, 0.3, null], "900 K": [0.24, 0.25, 0.33, null]}, "seebeck_mass_in_electron_masses": {"300 K": [0.18, 0.18, 0.32, null], "600 K": [0.19, 0.2, 0.36, null], "900 K": [0.23, 0.25, 0.41, null]}, "highest_power_factor_over_relaxation_time_1e10_W_per_m_K2_s": {"300 K": 4.0, "600 K": 15, "900 K": 30}, "doping_at_that_power_factor_per_cm3": {"300 K": 4e+20, "600 K": 4e+20, "900 K": 6e+20}, "seebeck_coefficient_at_that_power_factor_microvolt_per_K": {"300 K": -39, "600 K": -73, "900 K": -100}, "with_a_coefficient_of_at_least_100_microvolt_per_K": {"highest_power_factor_over_relaxation_time_1e10_W_per_m_K2_s": {"300 K": 1.6, "600 K": 6.0}, "doping_at_that_power_factor_per_cm3": {"300 K": 6e+18, "600 K": 6e+19}, "seebeck_coefficient_at_that_power_factor_microvolt_per_K": {"300 K": -140, "600 K": -100}}, "gap_of_these_bands_eV": 1.33}, "ground_state": {"method": "r²SCAN+rVV10", "program": "dft", "energy_above_hull_meV_per_atom": 46, "magnetic_order": "none"}, "notes_on_the_results": {"notes": ["The bands have a gap of 1.33 eV, against a gap of 1.41 eV without spin–orbit coupling.", "Within 0.3 eV of their bottom, the conduction bands have minima at Γ (one valley).", "The undoped values hang on the gap, and the coefficient above all on the assumption that electrons and holes have the same relaxation time. At 900 K they hold only for a perfect crystal, since a real one's defects can outnumber so few carriers. At 300 and 600 K the gap is too wide for the sums to give them.", "A null Seebeck coefficient at one doping is where the Fermi level would lie over 0.5 eV beyond the gap, which wasn't calculated.", "The highest power factor is sought among the dopings of 10¹⁷ to 10²¹ per cm³ that give the coefficient the carriers' own sign, and leave the Fermi level within 0.5 eV of the gap. At 300, 600 and 900 K it is still rising at one of those limits. At 300 and 600 K its coefficient is under 100 μV/K in size, so the carriers' own conduction of heat would leave a poor thermoelectric."]}, "run_times": {"this_property": ["r²SCAN single point (7 atoms, 4×4×4 k-mesh): 13 s on 4 vCPUs (AMD EPYC).", "r²SCAN single point (7 atoms, 245 k-points): 9 s on 16 vCPUs (AMD EPYC).", "r²SCAN single point with band energies (7 atoms, 4×4×4 k-mesh, bands at 148 k-points): 14 s on 16 vCPUs (AMD EPYC).", "r²SCAN single point with band energies (7 atoms, 4×4×4 k-mesh, bands at 7 k-points): 14 s on 4 vCPUs (AMD EPYC).", "r²SCAN+SOC single point with band energies, 3 runs (7 atoms, 4×4×4 k-mesh): from 48 s (bands at 123 k-points) to 70 s (bands at 206 k-points) on 16 vCPUs (Intel Xeon), summing to 2.8 min.", "BoltzTraP2, band interpolation and Boltzmann transport (7 atoms, 10 bands, 501 irreducible k-points): 11 s on 4 vCPUs (Intel Xeon).", "BoltzTraP2, band interpolation and search for valleys (7 atoms, 10 bands, 501 irreducible k-points): 8 s on 4 vCPUs (Intel Xeon).", "Together these used 53 vCPU-minutes."]}}